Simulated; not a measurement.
{"formula": "C24H32N10NiO10", "space_group": "P-1", "property": "band gap", "method": {"name": "HSE06, without phonons or spin–orbit coupling", "program": "dft", "known_error": "In our tests on 44 magnetic insulators of 3d metals, HSE06 missed the measured gap, mostly an edge of absorption, by 0.7 eV on average, and was usually too wide."}, "notes": ["The least direct gap is taken within one spin.", "HSE06's band edges were sought on its k-mesh, at points where the ground state's bands lie at or near their edges, and where its own levels pointed to a narrower gap. So a place that symmetry doesn't fix is usually taken from those bands, and is only rough.", "Excitations within a partly filled d shell can absorb light far below this gap.", "Coordinates of k are in the reciprocal axes of the conventional cell.", "The remaining notes are on the crystal's structure and ground state.", "r²SCAN+rVV10 can choose the wrong magnetic order, or give one to a crystal that really has none."], "caution": "The crystal's structure or ground state is in some doubt; see the notes after the results.", "values": {"band_gap_eV": 3.44, "gap_type": "indirect", "valence_top_at": "Γ", "conduction_bottom_at": "near k = (−0.1, 0.32, 0.33)", "least_direct_gap_eV": 3.48, "least_direct_gap_at": "Γ"}, "structure": {"cell": {"a": 8.615, "b": 9.222, "c": 9.736, "alpha": 104.45, "beta": 101.37, "gamma": 107.07}, "sites": [["Ni", "1a", 0, 0, 0], ["C", "2i", 0.0662, 0.5176, 0.3505], ["C", "2i", 0.1174, 0.581, 0.7319], ["C", "2i", 0.1402, 0.6761, 0.3575], ["C", "2i", 0.1658, 0.4518, 0.4265], ["C", "2i", 0.1924, 0.3827, 0.0586], ["C", "2i", 0.2828, 0.8415, 0.099], ["C", "2i", 0.3103, 0.7597, 0.4357], ["C", "2i", 0.3334, 0.5449, 0.5035], ["C", "2i", 0.3336, 0.2344, 0.105], ["C", "2i", 0.3578, 0.0905, 0.1156], ["C", "2i", 0.3613, 0.4774, 0.1054], ["C", "2i", 0.4563, 0.9081, 0.158], ["O", "2i", 0.028, 0.9568, 0.7843], ["O", "2i", 0.1694, 0.7269, 0.7416], ["O", "2i", 0.2077, 0.5111, 0.7848], ["O", "2i", 0.2364, 0.2114, 0.7162], ["O", "2i", 0.2514, 0.1104, 0.4279], ["N", "2i", 0.1758, 0.2311, 0.059], ["N", "2i", 0.2218, 0.9561, 0.0728], ["N", "2i", 0.4071, 0.6958, 0.5071], ["N", "2i", 0.4491, 0.3812, 0.1343], ["N", "2i", 0.5013, 0.0662, 0.1672], ["H", "2i", 0.0822, 0.0752, 0.2933], ["H", "2i", 0.0688, 0.8667, 0.7631], ["H", "2i", 0.0681, 0.7348, 0.3028], ["H", "2i", 0.0839, 0.4147, 0.0242], ["H", "2i", 0.1132, 0.3311, 0.4292], ["H", "2i", 0.1611, 0.1312, 0.7464], ["H", "2i", 0.2008, 0.719, 0.0737], ["H", "2i", 0.2395, 0.1415, 0.5282], ["H", "2i", 0.2091, 0.3084, 0.743], ["H", "2i", 0.3704, 0.8829, 0.441], ["H", "2i", 0.3669, 0.1809, 0.4372], ["H", "2i", 0.3757, 0.8492, 0.7968], ["H", "2i", 0.4116, 0.4967, 0.5662], ["H", "2i", 0.4266, 0.6013, 0.1194], ["H", "2i", 0.4187, 0.5859, 0.835], ["H", "2i", 0.4499, 0.1409, 0.8055]], "relaxed_in": "r²SCAN+rVV10", "starting_structure": "a measured one from the Crystallography Open Database"}, "ground_state": {"method": "r²SCAN+rVV10", "program": "dft", "energy_above_hull_meV_per_atom": 153, "band_gap_eV": 2.58, "magnetic_order": "ferromagnetic", "kind_of_order_is_decided_in_this_method": false}, "notes_on_the_results": {"notes": ["Both edges belong to the minority spin.", "The remaining notes are on the crystal's structure and ground state.", "Its volume ends 7% smaller than in the measured structure from which it began. The calculation leaves out thermal and zero-point expansion.", "The magnetic order is undecided, since the lowest states are too close to rank with confidence. The spins lie 8.6 Å or more apart and hardly couple, so they would be paramagnetic at all but the lowest temperatures."]}, "run_times": {"this_property": ["HSE06 single point with band energies (77 atoms, 18 k-points, bands at 8 k-points, spin-polarised): 92 s on 32 vCPUs (Intel Xeon)."]}}